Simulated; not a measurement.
{"formula": "BaPdO3", "space_group": "C2/m", "property": "refractive index and optical absorption", "method": {"name": "r²SCAN by independent particles, moved to HSE06's gap, without excitons, local fields, phonons or spin–orbit coupling", "program": "dft", "known_error": "In our tests on 54 crystals with direct gaps over 1.2 eV, it missed the refractive index measured below the gap by 3% on average, while Abbe numbers were about a quarter too high, and absorption near the edge was often only half the measured."}, "notes": ["If this gap lies between the filled and the empty d levels of Pd, excitations within that shell can absorb light far below it.", "The onsets share the error of HSE06's gap. We have no test on such crystals, and in our tests on nine compounds of Pd, Pt or Ir without moments, none an oxide, fluoride or chloride, HSE06 missed the measured gap by 0.3 eV on average, either way.", "Coordinates of k are in the reciprocal axes of the conventional cell.", "The remaining notes are on the crystal's structure and ground state.", "In our tests on compounds of Rh, Ir, Pd, Pt or Au with oxygen or a halogen, the gap in r²SCAN was typically 30 to 50% narrower than HSE06's, which may itself be too wide."], "caution": "The crystal's structure or ground state is in some doubt; see the notes after the results.", "structure": {"cell": {"a": 10.012, "b": 5.702, "c": 5.316, "beta": 100.14}, "sites": [["Ba", "4i", 0.3321, 0, 0.2619], ["Pd", "2a", 0, 0, 0], ["Pd", "2c", 0, 0, 0.5], ["O", "4i", 0.1537, 0, 0.8029], ["O", "8j", 0.0774, 0.2297, 0.2778]], "relaxed_in": "r²SCAN", "starting_structure": "a calculated one from the Open Quantum Materials Database"}, "values": {"refractive_index_at_long_wavelengths": 2.32, "electronic_permittivity": 5.39, "refractive_index_at_589_nm": 2.44, "refractive_index_at_589_nm_by_polarisation": {"perpendicular to the bc plane": 2.32, "along b": 2.33, "along c": 2.66}, "birefringence_at_long_wavelengths": 0.292, "birefringence_at_589_nm": 0.332, "abbe_number": 15, "onset_of_direct_absorption_at_1_per_μm_eV": 3.67, "onset_above_band_gap_eV": 0.46, "onset_of_direct_absorption_at_10_per_μm_eV": 3.94, "direct_absorption_at_589_nm_per_μm": 0, "efficiency_of_an_ideal_solar_cell_0.5_μm_thick_by_direct_absorption_percent": 0.7}, "ground_state": {"method": "r²SCAN", "program": "dft", "energy_above_hull_meV_per_atom": 16, "magnetic_order": "none"}, "notes_on_the_results": {"notes": ["Every transition is moved up by 1.39 eV, which makes the least direct gap 3.43 eV, as in HSE06. The band gap in HSE06 is 3.21 eV, and without phonons nothing is absorbed between the two.", "The transition across r²SCAN's least direct gap, at the zone-boundary point k = (0.5, 0.5, 0), is forbidden or nearly so: its Kane energy 2|p|²/m is under 0.01 eV. The first transition at that point whose mean Kane energy is 1 eV or more lies 2.81 eV higher.", "Some polarisation reaches 1 per μm at 3.63 eV, and at 3.81 eV all of them do, a spread of 0.18 eV. The first polarisation lies at 32° from c and the last perpendicular to the bc plane, 57° apart.", "Up to 10 eV, the mean ε₂, smoothed by 0.1 eV, has a peak of 15 at 5.2 eV.", "The remaining notes are on the crystal's structure and ground state.", "The crystal lies 16 meV per atom above another structure of this formula, one built by analogy with a form of BaMnO₃, in space group P6_3cm."]}, "run_times": {"this_property": ["HSE06 single point with band energies (10 atoms, 64 k-points, bands at 5 k-points): 15 s on 16 vCPUs (AMD EPYC).", "r²SCAN single point with independent-particle optics (10 atoms, 120 k-points, 60-point k-mesh for the optics, 98 bands, k·p interpolation between the k-points): 37 s on 4 vCPUs (AMD EPYC).", "r²SCAN single point with independent-particle optics (10 atoms, 120 k-points, 1 k-point for the optics, 36 empty bands): 15 s on 4 vCPUs (AMD EPYC).", "Together these used 7.5 vCPU-minutes."]}}